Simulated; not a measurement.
{"formula": "Cu2GeSiTe4", "space_group": "Fmm2", "property": "plasma frequency and Fermi velocity", "method": {"name": "r²SCAN+rVV10", "program": "The DFT code and BoltzTraP2 26.3.1", "known_error": "In our tests on 28 metals, its plasma frequencies missed the measured ones by 13% in the median and were mostly too high, most of all in the magnets Fe and FeSn, at 1.7 and 2.6 times the measured."}, "notes": ["BoltzTraP2 interpolated the bands from 1136 irreducible k-points. The sums over the Fermi surface are at 300 K, without spin–orbit coupling. The plasma frequency is Drude's, unscreened. All electrons are taken to have one mean free path λ, which isn't calculated. Correlations that make electrons heavier are left out.", "The remaining notes are on the crystal's structure and ground state.", "r²SCAN+rVV10 puts Cu's and Ag's filled d levels too high, so such a compound's gap is typically 0.6 to 1.1 eV too narrow, and can close."], "caution": "Some of these results are doubtful; see the notes after them.", "values": {"plasma_frequency_eV": 0.55, "rms_fermi_velocity_1e5_m_per_s": 3.27, "resistivity_times_mean_free_path_1e-16_ohm_m2": 579, "lowest_plasma_frequency_eV": 0.41, "highest_plasma_frequency_eV": 0.72, "resistivity_times_mean_free_path_along_best_axis_1e-16_ohm_m2": 333, "resistivity_times_mean_free_path_along_worst_axis_1e-16_ohm_m2": 977}, "structure": {"cell": {"a": 8.264, "b": 9.548, "c": 10.984}, "sites": [["Cu", "8b", 0.25, 0.25, 0], ["Ge", "4a", 0, 0, 0.2294], ["Si", "4a", 0, 0, 0.7512], ["Te", "8c", 0, 0.2252, 0.6347], ["Te", "8d", 0.2429, 0, 0.8972]], "relaxed_in": "r²SCAN+rVV10", "starting_structure": "a calculated one from the Alexandria database"}, "ground_state": {"method": "r²SCAN+rVV10", "program": "dft", "energy_above_hull_meV_per_atom": 107, "magnetic_order": "none"}, "notes_on_the_results": {"notes": ["The plasma frequency is 0.72 eV along b, 0.47 along a and 0.41 along c, with a root mean square of 0.55. On their own k-mesh, these sums have 0.030 states per eV and atom at the Fermi level.", "The resistivity times λ is 333 × 10⁻¹⁶ Ω m² along b, 868 along c and 977 along a, with a harmonic mean of 579.", "In this method it has few carriers, whose number rests on a slight overlap of the bands, so these figures are only rough."]}, "run_times": {"this_property": ["r²SCAN+rVV10 single point with band energies, 7 runs (8 atoms, 192 k-points): from 13 s (bands at 175 k-points) to 53 s (bands at 439 k-points) on 16 vCPUs, summing to 3.3 min.", "BoltzTraP2, band interpolation and Boltzmann transport, 4 runs (8 atoms): from 2 s (3 bands, 74 irreducible k-points) to 7 s (3 bands, 1,136 irreducible k-points) on 4 vCPUs (AMD EPYC), summing to 14 s.", "Together these used 53 vCPU-minutes."]}}